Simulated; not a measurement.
{"formula": "Ag2ICl2", "space_group": "Immm", "property": "electric field gradients and quadrupole couplings", "method": {"name": "r²SCAN+rVV10", "program": "dft", "known_error": "In our tests on 74 crystals, 83 quadrupole couplings of various elements lay typically 10% from the measured ones, and within 25% four times in five, though small ones can be far off."}, "notes": ["The gradients are for atoms at rest. Vzz is the tensor's principal value of largest size. A coupling is the size of eQVzz/h, for the isotope's tabulated quadrupole moment Q (Stone, IAEA, INDC(NDS)-0833, 2021).", "Spin–orbit coupling is left out, which can move the gradients at and beside I. In our tests it moved some heavy elements' by next to nothing, and Bi's in Bi₂Se₃ by over half."], "caution": "Some of these results are doubtful; see the notes after them.", "values": {"sites": {"Ag": {"Vzz_1e21_V_per_m2": -3.12, "asymmetry": 0.48}, "I": {"Vzz_1e21_V_per_m2": -69.9, "asymmetry": 0.02, "isotope": "127I", "quadrupole_coupling_size_MHz": 1162, "highest_NQR_line_MHz": 349}, "Cl": {"Vzz_1e21_V_per_m2": -2.74, "asymmetry": 0.77, "Vzz_axis": "along b", "isotope": "35Cl", "quadrupole_coupling_size_MHz": 5.41, "highest_NQR_line_MHz": 2.96}}}, "structure": {"cell": {"a": 3.836, "b": 5.74, "c": 11.841}, "sites": [["Ag", "4i", 0, 0, 0.1763], ["I", "2b", 0, 0.5, 0.5], ["Cl", "4j", 0.5, 0, 0.3195]], "relaxed_in": "r²SCAN+rVV10", "starting_structure": "a calculated one from the Alexandria database"}, "ground_state": {"method": "r²SCAN+rVV10", "program": "dft", "energy_above_hull_meV_per_atom": 31, "magnetic_order": "none"}, "notes_on_the_results": {"notes": ["By Löwdin's projections, Cl's p orbital along the axis of Vzz holds 1.89 electrons, and the two across it 1.84 each on average. These counts move charge from anions to cations, so they compare only between sites with like neighbours, and to about 0.03 electron. In our tests an imbalance of under 0.2 electron followed the gradient poorly.", "At Ag and I, a coarser mesh of k-points may change the gradient by up to a quarter, or by 0.04 × 10²¹ V/m² where it is small.", "The remaining notes are on the crystal's structure and ground state.", "By the formula's charges, there are holes on its Ag or its anions, which r²SCAN+rVV10 may spread too far. So the real crystal may have moments or a gap, as most other salts with such holes do in our calculations."]}, "run_times": {"this_property": ["r²SCAN+rVV10 single point with electric field gradients, 2 runs (5 atoms): 12 s (1,536 k-points) and 17 s (3,000 k-points) on 16 vCPUs (Intel Xeon).", "r²SCAN+rVV10 single point (5 atoms, 648 k-points): 28 s on 4 vCPUs (Intel Xeon).", "Together these used 9.6 vCPU-minutes."]}}